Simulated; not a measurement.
{"formula": "Ta2Ga5", "space_group": "P4/mbm", "property": "electric field gradients and quadrupole couplings", "method": {"name": "r²SCAN", "program": "dft", "known_error": "In our tests on 74 crystals, 83 quadrupole couplings of various elements lay typically 10% from the measured ones, and within 25% four times in five, though small ones can be far off."}, "notes": ["The gradients are for atoms at rest. Vzz is the tensor's principal value of largest size. A coupling is the size of eQVzz/h, for the isotope's tabulated quadrupole moment Q (Stone, IAEA, INDC(NDS)-0833, 2021). A site's number counts its element's sites in the structure's order.", "Spin–orbit coupling is left out, which can move the gradients at and beside Ta. In our tests it moved some heavy elements' by next to nothing, and Bi's in Bi₂Se₃ by over half."], "caution": "Some of these results are doubtful; see the notes after them.", "structure": {"cell": {"a": 9.226, "c": 2.783}, "sites": [["Ta", "4g", 0.1807, 0.6807, 0], ["Ga", "2c", 0, 0.5, 0.5], ["Ga", "8j", 0.0599, 0.2084, 0.5]], "relaxed_in": "r²SCAN", "starting_structure": "a calculated one, made by putting other elements into a structure from the Materials Project or the Crystallography Open Database and relaxing it with the learned potential PET-OMat"}, "values": {"sites": {"Ta": {"Vzz_1e21_V_per_m2": -27.4, "asymmetry": 0.41, "isotope": "181Ta", "quadrupole_coupling_size_MHz": 2097, "highest_NQR_line_MHz": 442}, "Ga1": {"Vzz_1e21_V_per_m2": -11.3, "asymmetry": 0.79, "Vzz_axis": "at right angles to c", "isotope": "69Ga", "quadrupole_coupling_size_MHz": 46.7, "highest_NQR_line_MHz": 25.7}, "Ga2": {"Vzz_1e21_V_per_m2": 9.85, "asymmetry": 0.99, "isotope": "69Ga", "quadrupole_coupling_size_MHz": 40.7, "highest_NQR_line_MHz": 23.4}}}, "ground_state": {"method": "r²SCAN", "program": "dft", "energy_above_hull_meV_per_atom": 11, "magnetic_order": "none"}, "notes_on_the_results": {"notes": ["By Löwdin's projections, Ga1's p orbital along the axis of Vzz holds 0.86 electrons, and the two across it 0.64 each on average; Ga2's p orbital along the axis of Vzz holds 0.59 electrons, and the two across it 0.78 each on average. These counts move charge from anions to cations, so they compare only between sites with like neighbours, and to about 0.03 electron. In our tests such counts followed large changes of a gradient, but not always those of about 10%.", "At Ta, a coarser mesh of k-points may change the gradient by up to a quarter, or by 0.04 × 10²¹ V/m² where it is small.", "Where the asymmetry is near 1, Vzz's sign and axis say little."]}, "run_times": {"this_property": ["r²SCAN single point with electric field gradients (14 atoms, 750 k-points): 14 s on 16 vCPUs (AMD EPYC).", "r²SCAN single point with electric field gradients (14 atoms, 360 k-points): 33 s on 4 vCPUs (AMD EPYC).", "r²SCAN single point (14 atoms, 360 k-points): 58 s on 4 vCPUs (AMD EPYC).", "Together these used 9.8 vCPU-minutes."]}}